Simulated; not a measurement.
{"formula": "Sr4CaAu2O8", "space_group": "I4/mmm", "property": "relaxed structure and formation energy", "method": {"name": "r²SCAN", "program": "our DFT code", "known_error": "On oxides and halides in our tests, it missed measured formation enthalpies by 0.07 eV per atom and volumes by 1% on average. Its competing phases and elements may have used any of our builds. Put on one zero, their energies agreed within 0.13 meV per atom in nine of ten, but about one magnetic run in fifty ended in another state."}, "notes": ["A learned potential took the relaxation's first steps, and DFT finished it. No distortion of lower symmetry was looked for, except any that an order of spins or orbitals brings, so the crystal may be unstable against one.", "The values with spin–orbit coupling rest on a further run, with no atom moved. All the others leave it out. In our tests on six compounds, our DFT code and VASP differed by 0.01 eV per atom on average in the coupling's effect on the formation energy.", "The hull is built from a list of measured and predicted phases of these elements, in the same method. Most of those were relaxed by a learned potential and then loosely by DFT, which in a few left the potential's cell as it was.", "In our tests the cohesive energies of 22 transition metals missed by 0.4 eV per atom on average, and a compound carries its elements' errors in proportion.", "The formation energy is relative to fcc Sr (ferromagnetic in r²SCAN, unlike the real metal; the moments lower that metal by about 8 meV per Sr atom), fcc Ca, fcc Au and O₂ molecules.", "Our list of phases has no other structure of this formula, so none was compared.", "In our tests on compounds of Rh, Ir, Pd, Pt or Au with oxygen or a halogen, the gap in r²SCAN was typically 30 to 50% narrower than HSE06's, which may itself be too wide."], "values": {"formation_energy_eV_per_atom": -2.182, "energy_above_hull_meV_per_atom": 42, "cohesive_energy_eV_per_atom": 4.77, "band_gap_eV": 1.59, "gap_is_direct": true, "least_direct_gap_eV": 1.59, "density_g_per_cm3": 6.91, "volume_Å3_per_atom": 14.63, "magnetic_order": "none", "formation_energy_with_spin_orbit_eV_per_atom": -2.195, "band_gap_with_spin_orbit_eV": 1.59, "least_direct_gap_with_spin_orbit_eV": 1.59, "dimensions_of_bonding": 3, "is_polar": false, "nearest_neighbours_Å": {"Au–O": 2.03, "Sr–O": 2.53, "Ca–O": 2.58}, "neighbours": {"Sr": "8 O (4 at 2.53 and 4 at 2.74 Å) [SrO₈ cube]", "Ca": "8 O at 2.58 Å [CaO₈ cube]", "Au": "4 O at 2.03 Å [AuO₄ square]", "O": "1 Au at 2.03 Å, 4 Sr (2 at 2.53 and 2 at 2.74 Å) and 1 Ca at 2.58 Å"}, "shortest_distances_of_other_pairs_Å": {"Sr–Ca": 3.21, "Au–Au": 3.25, "Sr–Sr": 3.3, "Sr–Au": 3.34}, "lowest_mixture_of_other_formulas": [{"formula": "Sr5Au2O8", "space_group": "I4/mmm", "share_of_atoms": 0.75, "formation_energy_eV_per_atom": -2.2, "structure_is_from": "the Materials Project"}, {"formula": "CaO", "space_group": "Fm-3m", "share_of_atoms": 0.133, "formation_energy_eV_per_atom": -3.219, "structure_is_from": "the Materials Project"}, {"formula": "SrAu2O4", "space_group": "I4_1/a", "share_of_atoms": 0.117, "formation_energy_eV_per_atom": -1.245, "structure_is_from": "the Materials Project"}], "energy_above_that_mixture_meV_per_atom": 42}, "structure": {"cell": {"a": 8.222, "c": 6.491}, "sites": [["Sr", "8h", 0.2765, 0.2765, 0], ["Ca", "2a", 0, 0, 0], ["Au", "4d", 0, 0.5, 0.25], ["O", "16n", 0, 0.2533, 0.2351]], "relaxed_in": "r²SCAN", "before_relaxation": {"source": "a calculated one, made by putting other elements into a structure from the Materials Project or the Crystallography Open Database and relaxing it with the learned potential PET-OMat", "space_group": "I4/mmm", "cell": {"a": 8.301, "c": 6.57}, "sites": [["Sr", "8h", 0.277, 0.277, 0], ["Ca", "2a", 0, 0, 0], ["Au", "4d", 0, 0.5, 0.25], ["O", "16n", 0, 0.253, 0.2361]]}}, "notes_on_the_results": {"notes": ["Through its 8 O, Sr shares faces with 2 Sr and 1 Ca, edges with 4 Sr, 2 Ca and 4 Au, and corners with 8 Sr. Through its 8 O, Ca shares faces with 4 Sr, edges with 8 Sr, and corners with 8 Au. Through its 4 O, Au shares edges with 8 Sr, and corners with 4 Ca.", "No moments survive from a start with parallel spins.", "The band gap is direct, at the zone-boundary point k = (1, 0, 0). Here k is in the reciprocal axes of the conventional cell."]}, "run_times": {"relaxation_and_ground_state": ["Our DFT code, r²SCAN single point, 3 runs (15 atoms): from 7 s (3×3×3 k-mesh) to 14 s (192 k-points) on 4 vCPUs (AMD EPYC), summing to 32 s.", "Our DFT code, r²SCAN relaxation (15 atoms, 45 k-points, 4 steps): 11 s on 4 vCPUs (AMD EPYC).", "Our DFT code, r²SCAN single point with band energies, 2 runs (15 atoms, 45 k-points): 8 s (bands at 3 k-points) and 16 s (bands at 36 k-points) on 4 vCPUs (AMD EPYC).", "Our DFT code, r²SCAN+SOC single point with band energies (15 atoms, 3×3×3 k-mesh, bands at 9 k-points): 8 s on 16 vCPUs (AMD EPYC).", "Together these used 6.6 vCPU-minutes."]}}